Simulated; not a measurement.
{"formula": "Ra3OsO6", "space_group": "I4/m", "property": "Mössbauer parameters", "of": {"nucleus": "189Os"}, "method": {"name": "r²SCAN", "program": "dft", "known_error": "These runs use the DFT code's usual PAW data, as the ground state did."}, "notes": ["The parameters are for atoms at rest. Velocities are for the γ ray of 36.2 keV. The coupling is eQVzz, for the ground level's tabulated quadrupole moment Q of +860 mb (Stone, IAEA, INDC(NDS)-0833, 2021).", "The hyperfine field rests on the calculated magnetic order, leaves out its orbital and dipolar parts, which can be as large, and isn't given as a value. It has hardly been tested at this nucleus, and may be several times off.", "The isomer shift is against a source of ¹⁸⁹Ir, from the density at the nucleus by a straight line that is fitted to the measured shifts of 5 sites. So few sites, none of them in an alloy, make the known error itself unsure, and three of them are complex ions, which we calculated in salts of our own choice. We haven't compared this nucleus's calculated couplings with measured ones.", "Spin–orbit coupling is left out, which can move the gradients at and beside Os. In our tests it moved some heavy elements' by next to nothing, and Bi's in Bi₂Se₃ by over half.", "The gradients are those of the magnetic state, whose order, uneven filling of the orbitals or slight distortion can give a site a gradient or an asymmetry that the structure's symmetry forbids.", "The gradient at Os depends on how its open d shell is filled, which spin–orbit coupling, left out here, can change. In our tests on four salts of Fe with nearly degenerate d orbitals, the splittings were mostly 1.6 to 3 times too large.", "The remaining notes are on the crystal's structure and ground state.", "Nearly all the compounds of Ra from which the hull is built are copies of like elements' compounds, so a missing competing phase is likelier than usual.", "Without a U, r²SCAN can turn an insulating oxide or halide with moments into a metal.", "The magnetic orders were compared without spin–orbit coupling, which is strong on Os, and can change which is lowest.", "r²SCAN can give a metal moments that are too large, or that the real one lacks, and can choose the wrong order."], "caution": "The crystal's structure or ground state is in some doubt; see the notes after the results.", "values": {"sites": {"Os": {"isomer_shift_mm_per_s": -1.02, "quadrupole_coupling_mm_per_s": -11.86, "Vzz_1e21_V_per_m2": -16.7, "asymmetry": 0, "Vzz_axis": "along c (towards a neighbouring O)", "contact_hyperfine_field_T": null}}}, "structure": {"cell": {"a": 6.221, "c": 9.203}, "sites": [["Ra", "2a", 0, 0, 0], ["Ra", "4d", 0, 0.5, 0.25], ["Os", "2b", 0, 0, 0.5], ["O", "4e", 0, 0, 0.2844], ["O", "8h", 0.2277, 0.3596, 0]], "relaxed_in": "r²SCAN", "starting_structure": "a guess, made by putting other elements into another crystal's structure, with its cell estimated from like compounds, by learned potentials and a fit to DFT's volumes"}, "ground_state": {"method": "r²SCAN", "program": "dft", "energy_above_hull_meV_per_atom": 19, "magnetic_order": "antiferromagnetic"}, "notes_on_the_results": {"notes": ["At Os the calculation gives a contact hyperfine field of size 67.6 T.", "By Löwdin's projections in the DFT code, Os's d orbitals hold 5.56 electrons, and dxy + dx²−y² − (dxz + dyz)/2 − dz² is −0.40, with z along the axis of Vzz. These counts move charge from anions to cations, so they compare only between sites with like neighbours, and to about 0.03 electron. A positive imbalance makes Vzz more positive, but uneven p orbitals, which aren't counted, often outweigh it.", "The remaining notes are on the crystal's structure and ground state.", "The Os ions lie on a symmetry axis and, by a rough count from the net moment, may have their d level partly filled. Uniform strains that split it led to no clearly lower state, but no run started from a Jahn–Teller distortion that alternates from ion to ion. So r²SCAN could have missed a gap that needs such a distortion, or an order of the orbitals or charges."]}, "run_times": {"this_property": ["r²SCAN single point with electric field gradients (20 atoms, 500 k-points, spin-polarised): 4.9 min on 16 vCPUs (Intel Xeon).", "r²SCAN single point with electric field gradients on a coarser k-mesh as a check (20 atoms, 256 k-points, spin-polarised): 20 s on 16 vCPUs (Intel Xeon).", "r²SCAN single point (20 atoms, 256 k-points, spin-polarised): 83 s on 16 vCPUs (Intel Xeon).", "Together these used 1.8 vCPU-hours."]}}